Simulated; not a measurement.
{"formula": "ZnGa2Te4", "space_group": "I-4", "property": "point defect", "of": {"defect": "interstitial Ga"}, "method": {"name": "r²SCAN+rVV10 supercell at one k-point, searched from several starting structures in PBEsol, corrected for its size, and set against HSE06's band edges", "program": "VASP 6.6.1, with our DFT code for the band edges and the permittivity, and pydefect 0.10.1 for the correction"}, "notes": ["Charges from +3 to −1 were calculated, in a supercell of 56 atoms whose images lie 11.9 Å apart. There, at one mean-value k-point, away from Γ, VASP relaxed twelve defect structures with PBEsol, and then, with r²SCAN+rVV10, the best at each charge that the defect held. A relaxation stops, often at its first step in the second functional, once it is predicted to gain under 4 meV more in the first or 8 meV in the second, and that gain is counted. One that runs out of steps may have up to 50 meV left. The size correction (after Kumagai and Oba) uses a static permittivity of 11.4 to 11.9 by axis.", "The remaining notes are on the crystal's structure and ground state.", "The gap in r²SCAN+rVV10 is typically 20 to 30% too narrow, by our tests.", "With spin–orbit coupling a gap in r²SCAN+rVV10 is usually too narrow, so it needn't be nearer the real one than the gap without."], "caution": "Some of these results are doubtful; see the notes after them.", "structure": {"cell": {"a": 5.971, "c": 11.811}, "sites": [["Zn", "2a", 0, 0, 0], ["Ga", "2b", 0, 0, 0.5], ["Ga", "2c", 0, 0.5, 0.25], ["Te", "8g", 0.2327, 0.2645, 0.6335]], "relaxed_in": "r²SCAN+rVV10", "starting_structure": "a calculated one from the Materials Project"}, "values": {"host_band_gap_eV": 1.8, "stable_charges": [3, 1, -1], "transition_levels": [{"charges": "+3/+1", "above_valence_band_eV": 0.68, "below_conduction_band_eV": 1.12}, {"charges": "+1/-1", "above_valence_band_eV": 1.56, "below_conduction_band_eV": 0.24}], "formation_energy_with_fermi_level_at_valence_band_top_eV": {"+3": -0.28, "+2": 0.61, "+1": 1.08, "-1": 4.2}, "formation_energy_with_fermi_level_in_mid_gap_eV": 1.99, "growth_for_these_energies": {"favours_the_defect": "most", "chemical_potentials_from_elements_at_0_K_eV": {"Ga": -0.44}, "in_equilibrium_with": ["solid ZnTe from the Materials Project", "solid GaTe from the Materials Project"]}, "opposite_growth": {"chemical_potentials_from_elements_at_0_K_eV": {"Ga": -1.03}, "in_equilibrium_with": ["elemental Te", "solid ZnTe from the Materials Project"], "adds_to_formation_energy_eV": 0.59}, "capture_of_a_carrier": {"charge_before": 3, "captures": "electron", "zero_phonon_line_eV": 0.91, "relaxation_energy_eV": 0.24, "mean_phonon_energy_meV": 13, "huang_rhys_factor": 18.7, "classical_barrier_to_nonradiative_capture_eV": 0.47, "emission_peak_if_radiative_eV": 0.67, "emission_width_at_300_K_eV": 0.26}}, "ground_state": {"method": "r²SCAN+rVV10", "program": "our DFT code", "energy_above_hull_meV_per_atom": 0, "magnetic_order": "none"}, "notes_on_the_results": {"notes": ["Aligned by the mean electrostatic potential, HSE06's valence-band top lies 0.21 eV below r²SCAN+rVV10's, and its conduction-band bottom 0.22 eV above r²SCAN+rVV10's, whose gap is 1.37 eV with the supercell's settings. These values leave out spin–orbit coupling, which narrows the ground state's gap by 0.27 eV. Unless it is said below, a deep level stays put while those edges move, so its depth changes by that edge's shift.", "The level (+3/+1) takes more than one electron at once (negative U), and there the charge +2 lies 0.21 eV higher. The level (+1/−1) takes more than one electron at once (negative U), and there the charge 0 lies 0.21 eV higher by a hydrogen-like estimate.", "At a charge of +3, it has 4 Te at 2.62 Å. At a charge of +1, it has 6 Te at 2.81 to 3.42 Å, 1 Zn at 2.87 Å and 2 Ga at 2.93 to 2.98 Å. At a charge of −1, it has 1 Ga at 2.56 Å, 3 Te at 2.77 to 3.04 Å and 1 Zn at 2.98 Å, and one Te atom has moved 0.8 Å away from it.", "From its element at 0 K, whatever else that would form, it costs 0.44 eV less.", "At a charge of +3 the defect can capture an electron from the conduction-band bottom, which frees 0.91 eV. The atoms then move, by 3.8 amu^½ Å in mass-weighted distance, and give 0.24 eV to phonons, so the emission peaks at 0.67 eV. Of that relaxation, 0.07 eV is the correction for the cell's size, mostly for the ions' polarisation beyond it. The motion and its forces are only those within the cell. By the forces that set off that motion, the phonons' mean energy is 13 meV, and so the Huang–Rhys factor is 19. That makes the band 0.13 eV wide at half its height in the cold, and 0.26 eV at 300 K. The two states' parabolas cross 0.47 eV up, which is the classical barrier to capture without light. Any error in HSE06's gap passes into these energies. This capture is at the level (+3/+2), 0.89 eV above the valence-band top and 0.91 eV below the conduction-band bottom. That isn't among the levels above, since the state at a charge of +2 misses being stable by 0.21 eV where it comes nearest. In that state, with one unpaired electron and 32% of the atoms' spin on one Ga, it has 4 Te at 2.71 Å. Stiff modes rule the phonons' mean energy, so the Huang–Rhys factor is a lower bound. In our tests in GaN, this method's emission peaks were 0.15 to 0.9 eV too low.", "With the Fermi level less than 0.09 eV above the valence-band top its energy is below zero, so it would form until it had pushed the Fermi level back.", "The size correction reaches 1.5 eV, so the energy at a charge of +3 is less sure. Each charge's spin was chosen at a k-point that splits degenerate levels, and in PBEsol unless another came close there, so a higher one may be the true one. Only its likeliest places were calculated, so a lower one may have been missed. Only the nearest neighbours are listed, so longer bonds may be left out."], "on_the_method": {"known_error": "This sort of defect wasn't checked systematically, but donors' levels deeper than 0.1 eV were 0.4 eV from measured ones on average, and anion vacancies' 0.6 eV; formation energies were 0.5 eV off for Schottky and Frenkel pairs, nearly all in halides, and a like calculation of neutral oxygen vacancies was 0.8 eV off."}}, "run_times": {"this_property": ["Our DFT code, r²SCAN single point, 2 runs (7 atoms): 6 s (4×4×4 k-mesh) and 13 s (200 k-points) on 4 vCPUs.", "Our DFT code, r²SCAN single point with band energies, 2 runs (7 atoms, 4×4×4 k-mesh): 8 s (bands at 27 k-points) and 18 s (bands at 62 k-points) on 4 vCPUs.", "Our DFT code, HSE06 single point with band energies (7 atoms, 75 k-points, bands at 4 k-points): 1.8 min on 16 vCPUs (AMD EPYC).", "Our DFT code, r²SCAN single point with band energies (7 atoms, 5×5×5 k-mesh, bands at 4 k-points): 9 s on 4 vCPUs (AMD EPYC).", "Our DFT code, r²SCAN DFPT Γ-point phonons, permittivity and Born charges with their ground state (7 atoms, 75 k-points, 7×7×7 k-mesh for the density and further k-points of its own for the field's response): 65 s on 16 vCPUs (AMD EPYC).", "pydefect, finite-size charge corrections, 16 runs: 2 to 3 s each on 4 vCPUs, summing to 34 s.", "Its runs, timed or not, include those on the perfect crystal, and any on an element, but not those behind its hull of competing phases."]}}